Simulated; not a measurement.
{"material": "amorphous Si₅₁La₃₀Zr₁₉ oxynitride with 35% N", "nominal_atomic_percent": {"La": 11.65, "N": 21.4, "O": 39.75, "Si": 19.81, "Zr": 7.38}, "how_its_cells_were_made": "The learned potential PET-MAD-S 1.6 cooled 6 melts of about 102 atoms (starting temperature 3800 to 4300 K) at 83 to 95 K/ps, with its pressure corrected to DFT's, to 45% of their starting temperature, and then to 300 K in a few ps. VASP, in r²SCAN+rVV10 without spin, then relaxed each glass's atoms and volume at 0 K. Springs kept the hot anions from pairing. So fast a quench leaves more disorder than a real glass has, and the composition may really crystallise or unmix.", "cell": "Number 6 of 6. One cell's values scatter about the glass's.", "atoms_in_the_cell": {"La": 12, "N": 22, "O": 39, "Si": 20, "Zr": 7}, "structure": {"method": "A learned potential's quench, last relaxed in r²SCAN+rVV10 by our DFT code.", "cubic_cell_side_angstrom": 11.126, "positions_angstrom": {"La": [[1.37, 8.33, 8.12], [0.1, 6.64, 3.93], [9.42, 2.87, 0.99], [3.93, 9.61, 10.9], [3.53, 1.53, 5.78], [4.94, 7.28, 7.36], [4.39, 2.48, 1.71], [2.26, 6.29, 0.58], [0.06, 1.72, 4.3], [6.58, 4.49, 9.8], [5.71, 10.04, 4.08], [8.97, 6.4, 6.91]], "N": [[0.81, 2.21, 1.98], [0.66, 1.66, 8.93], [4.42, 6.81, 4.84], [9.37, 8.08, 4.93], [9.63, 1.83, 7.12], [3.75, 9.02, 3.04], [0.98, 4.18, 3.81], [8.2, 4.56, 2.6], [8.97, 1.29, 9.84], [3.96, 0.7, 8.21], [2.19, 0.02, 4.27], [0.07, 4.86, 1.19], [1.69, 10.48, 1.58], [6.93, 1.36, 7.75], [5.94, 10.86, 9.66], [5.16, 9.91, 6.55], [3.73, 8.86, 8.67], [9.95, 8.68, 7.46], [8.24, 10.47, 5.93], [10.14, 7.68, 10.21], [1.82, 8.29, 4.95], [2.22, 10.25, 6.88]], "O": [[1.82, 8.5, 10.57], [7.11, 7.89, 7.04], [9.12, 7.26, 2.41], [9.51, 0.8, 2.98], [5.53, 5.39, 2.84], [2.67, 1.34, 0.14], [0.25, 6.47, 6.72], [11.12, 0.66, 0.14], [3.93, 3.02, 4.0], [8.02, 9.65, 3.15], [10.74, 10.17, 9.49], [4.76, 5.16, 8.34], [9.37, 10.01, 0.99], [2.15, 5.78, 8.34], [8.13, 3.69, 8.41], [6.42, 6.93, 9.57], [6.94, 6.29, 0.85], [2.33, 5.03, 5.94], [2.98, 4.09, 10.15], [0.23, 4.01, 7.54], [2.71, 4.21, 1.82], [2.52, 6.56, 3.03], [6.4, 8.89, 0.4], [6.82, 7.6, 3.78], [11.02, 10.25, 5.41], [4.44, 7.22, 0.21], [0.39, 7.59, 1.55], [6.24, 3.74, 0.94], [4.17, 0.3, 2.37], [6.91, 5.28, 5.02], [8.2, 9.46, 9.28], [9.48, 5.26, 4.97], [8.39, 2.92, 4.69], [3.04, 3.29, 7.75], [8.81, 4.69, 10.93], [5.13, 2.41, 9.76], [7.41, 0.48, 1.49], [1.16, 1.96, 6.27], [5.95, 1.08, 4.87]], "Si": [[2.88, 10.47, 2.85], [1.09, 3.87, 2.15], [8.39, 8.09, 3.57], [3.78, 10.17, 7.57], [1.33, 0.93, 1.04], [9.69, 8.87, 9.1], [6.79, 4.97, 1.84], [1.57, 9.93, 5.35], [8.47, 2.1, 8.36], [0.1, 2.34, 7.44], [10.59, 0.73, 9.71], [9.65, 9.43, 5.93], [8.26, 4.47, 4.28], [5.88, 6.3, 4.18], [6.05, 7.36, 11.07], [8.67, 10.83, 2.21], [1.18, 5.21, 7.04], [5.54, 1.14, 8.82], [3.31, 4.61, 8.65], [3.17, 7.77, 4.02]], "Zr": [[7.69, 1.35, 5.76], [7.02, 9.85, 7.5], [2.95, 4.75, 4.06], [2.74, 2.03, 9.33], [9.72, 6.26, 0.66], [7.47, 10.55, 10.83], [0.24, 9.2, 0.49]]}}, "density": {"method": "The volume that VASP's r²SCAN+rVV10 gave after the learned potential's quench.", "known_error": "It was 4% from the measured density (root mean square) in 45 oxide glasses and dense films.", "g_per_cm3": 4.58}, "thermal_conductivity": {"method": "Calculated by the harmonic theory of Allen and Feldman, in r²SCAN+rVV10 without spin, by our plane-wave PAW DFT code. That relaxed the cell's atoms again at its volume, to 0.003 eV/Å, and found its force constants by perturbation theory, at 500 eV and Γ. They were interpolated to 4×4×4 wavevectors, with the long-ranged forces of the Born charges. A mode's diffusivity sums its couplings to the others by the heat flux, and we gave that sum's delta function a Gaussian's standard deviation of 1.3 meV, which is four spacings of the lower half of the modes. The modes have Bose–Einstein statistics, and the structure is frozen at every temperature. Anharmonicity, the long free paths of sound waves, any electrons' heat and a film's interfaces are left out.", "known_error": "It usually reads low, and it failed its check on films. For about 55 bulk oxide glasses at room temperature, it gave a median 0.8 of the measured value, and 0.65 to 1.1 for eight in ten. About a quarter of those were measured as diffusivities, which we multiplied by our own heat capacities. For 19 oxide and nitride films the median was 0.8 too, but that range was 0.5 to 1.6, and it predicted the changes between one laboratory's films no better than assuming none. In–Zn and In–Ga–Zn oxides read 0.45 to 0.75, and no oxide of Hf or Zr could be checked. Other temperatures are nearly unchecked, and the cold values can be much lower still, as Si₃N₄'s was at 100 K.", "at_300_k_w_per_m_k": 0.741, "along_x_y_and_z_at_300_k_w_per_m_k": [0.768, 0.747, 0.707], "by_temperature_w_per_m_k": {"100 K": 0.39, "150 K": 0.526, "200 K": 0.622, "250 K": 0.691, "300 K": 0.741, "400 K": 0.806, "500 K": 0.845, "600 K": 0.87}}, "dielectric_response": {"method": "Perturbation theory in r²SCAN+rVV10 by our DFT code, on a shifted 2×2×2 mesh, with the ions' part from the harmonic modes at Γ. One soft mode can dominate that part in a cell.", "known_error": "These weren't themselves checked against measurements. In 356 oxide cells both constants were a median 2% above those of a method in VASP, whose static constant erred by about 25% against measured oxides. That one was 1.6 to 1.8 times too high for five of nine films with much La or Zr, and only 0.4 to 0.6 of the four highest measured constants, those of Nb₂O₅, SrTa₂O₆, LaLuO₃ and a bismuth borate.", "electronic_dielectric_constant": 4.09, "static_dielectric_constant": 18.6, "mean_born_charges_e": {"La": 4.09, "N": -2.66, "O": -2.25, "Si": 3.26, "Zr": 4.59}}, "run_times": ["r²SCAN+rVV10 relaxation, perturbation theory with a field and Allen–Feldman sums in our DFT code (100 atoms): 459 s on 16 vCPUs (AMD EPYC)."]}